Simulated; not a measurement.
{"formula": "BaMnSbF", "space_group": "P4/nmm", "property": "surface energy and band edges", "of": {"face": "(0 0 1)", "terminations": ["Ba, with 2 F at 1.42 Å beneath it as cut", "Sb, with 2 Mn at 1.62 Å beneath it as cut"]}, "method": {"name": "r²SCAN+rVV10 on a slab", "program": "dft"}, "notes": ["The cut breaks 20.1 Ba–Sb (3.64 Å) bonds per nm², for the two new faces together.", "The slab's two sides differ, so its energy and stress are their means, and any pair of numbers is in the order of the terminations.", "The slab is bare and stoichiometric. A learned potential (PET-OMat) chose its cut.", "The values leave out spin–orbit coupling.", "The remaining notes are on the crystal's structure and ground state.", "Without a U, the gap in r²SCAN+rVV10 of a compound with moments on an open d shell can be several times too narrow.", "With spin–orbit coupling a gap in r²SCAN+rVV10 is usually too narrow, so it needn't be nearer the real one than the gap without.", "r²SCAN+rVV10 can choose the wrong magnetic order, or give one to a crystal that really has none."], "caution": "Some of these results are doubtful; see the notes after them.", "values": {"mean_surface_energy_J_per_m2": null, "ionisation_energy_eV": null, "electron_affinity_eV": null}, "structure": {"origin_choice": 2, "cell": {"a": 4.459, "c": 9.727}, "sites": [["Ba", "2c", 0.25, 0.25, 0.3535], ["Mn", "2a", 0.75, 0.25, 0], ["Sb", "2c", 0.25, 0.25, 0.8338], ["F", "2b", 0.75, 0.25, 0.5]], "relaxed_in": "r²SCAN+rVV10", "starting_structure": "a calculated one from the Materials Project", "slab": {"atoms": 24, "thickness_A": 29.2, "surface_cell": {"a": 4.46, "b": 4.46, "gamma": 90.0}}}, "ground_state": {"method": "r²SCAN+rVV10", "program": "dft", "energy_above_hull_meV_per_atom": 0, "magnetic_order": "antiferromagnetic"}, "notes_on_the_results": {"notes": ["As cut, the slab has an electric field inside, from a polar cut or from charge that passes between its sides, and it wasn't relaxed. Another termination of this face needn't have one. Such a field tilts a slab's levels, and makes its energy depend on its thickness. So its figures are unreliable, and none is given as a value."], "on_the_method": {"known_error": "None applies, since it gives no value."}}, "run_times": {"this_property": ["The learned potential PET-OMat, first guess at the structure, which DFT may not use (8 atoms): 10 s on 4 vCPUs (AMD EPYC).", "The learned potential PET-OMat, screening and relaxations of candidate slabs, 4 runs (at most 96 atoms): from 35 s (1 face) to 3.5 min (12 faces) on 16 vCPUs, summing to 5.3 min.", "r²SCAN+rVV10 single point, 18 runs (spin-polarised): from 18 s (24 atoms, 6 k-points, cell with vacuum) to 6.9 min (24 atoms, 169 k-points, cell with vacuum) on 16 vCPUs (AMD EPYC), summing to 25 min.", "r²SCAN+rVV10 single point, 7 runs (8 atoms, spin-polarised): from 12 s (75 k-points) to 34 s (189 k-points) on 4 vCPUs (AMD EPYC), summing to 2.7 min.", "r²SCAN+rVV10 relaxation in a fixed cell, 8 runs (spin-polarised, cell with vacuum): from 44 s (24 atoms, 8 k-points, 6 steps) to 96 s (48 atoms, 8 k-points, 4 steps) on 16 vCPUs (AMD EPYC), summing to 9.4 min.", "r²SCAN+rVV10 single point with band energies, 4 runs (bands at 21 k-points, spin-polarised, cell with vacuum): from 2.1 min (40 atoms, 10 k-points) to 4.1 min (48 atoms, 21 k-points) on 16 vCPUs (AMD EPYC), summing to 11 min.", "r²SCAN+rVV10 single point with band energies (8 atoms, 75 k-points, bands at 1 k-point, spin-polarised): 11 s on 4 vCPUs (AMD EPYC).", "HSE06 single point with band energies (8 atoms, 75 k-points, bands at 1 k-point, spin-polarised): 32 s on 16 vCPUs (AMD EPYC).", "PBEsol+U single point (8 atoms, 16 k-points, spin-polarised): 7 s on 4 vCPUs (AMD EPYC).", "HSE06 single point, 5 runs (spin-polarised): from 28 s (8 atoms, 75 k-points) to 5.0 min (32 atoms, 8 k-points, cell with vacuum) on 16 vCPUs (AMD EPYC), summing to 13 min.", "Together these used 17 vCPU-hours.", "These runs were for 6 cuts of its faces together."]}}